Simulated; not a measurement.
{"material": "amorphous SiO₂/largely crystalline HfO₂ with an oxide layer of 75% Pa and 25% V", "family": "dipole layers between amorphous silica and largely crystalline hafnia", "design": {"dopant": "V", "codopant": "Pa", "share": 75}, "added_cations_1e14_per_cm2": {"Pa": 5.44, "V": 1.81}, "method": "Learned potentials made this structure. NEP89 quenched the two films, and PET-MAD relaxed them, and then, with every mass set to 25 u, melted the middle of the stack at 5000 K, held it at 3200 K for 4.5 ps, cooled it to 1400 K in 9 ps and then to 100 K, and relaxed it. r²SCAN at 500 eV (PAW, Γ point, dipole correction) then relaxed it for up to 12 steps, towards 0.12 eV/Å. Atoms tagged 0 stayed where the potentials put them, and those tagged 2 moved as one body. The undoped stacks' and crystalline oxides' values were calculated beforehand in the DFT code, with the same PAW files. A threshold shift is the vacuum step of a blank, which is the same stack with a layer of HfO₂, less this stack's.", "check_against_measurements": "This method missed its check: for six elements, differences between mean shifts were 0.32 V off, where 0.25 was allowed and predicting no change gives 0.44. That supports a large change's direction, and not its size. The other quantities are unchecked. No measured shift was compared for Pa. No measured shift was compared for V.", "limits": "There is no silicon channel, gate metal or fixed charge, and the layer was put at the interface by hand. The potentials have no explicit long-range electrostatics. PET-MAD's energies favour large dipoles more than r²SCAN's do, so it probably exaggerates differences between layers. The slab's free faces can set its gap. The melt's height is fixed by an assumed volume for each oxide, which the added thickness mostly repeats.", "note": "This is one small glass. Its step scatters from glass to glass by 0.6 to 1.2 V, depending on the layer, so only the mean of many is a prediction. A state's shares are as the DFT code divides it among the atoms, and another division would give other shares.", "zero_of_the_shifts": "The blank only adds HfO₂ to HfO₂, which should shift nothing, yet its vacuum step lies 0.26 ± 0.05 V from that of the stack with no layer, for an unknown cause. So the zero of these shifts is unsure by about that much, and those from the blank were mostly more negative than the measured ones.", "threshold_shift_of_all_cells_V": {"mean": -0.267, "standard_error": 0.06, "cells": 127, "mean_from_the_stack_with_no_layer": -0.001}, "r2SCAN": {"vacuum_step_hafnia_less_silica_eV": -0.988, "slab_gap_eV": 2.257, "highest_filled_state_shares": {"Si": 0.0, "O": 0.95, "Hf": 0.05, "Pa": 0.0, "V": 0.0}, "lowest_empty_state_shares": {"Si": 0.0, "O": 0.25, "Hf": 0.02, "Pa": 0.08, "V": 0.65}, "threshold_shift_V": -0.844, "largest_force_left_eV_per_angstrom": 0.108, "dopants": {"Pa": {"effective_coordination_number": 5.09, "oxygen_bond_angstrom": 2.158, "share_of_its_oxygens_on_Si": 0.5, "share_of_its_oxygens_on_Hf": 0.19}, "V": {"effective_coordination_number": 4.21, "oxygen_bond_angstrom": 1.744, "share_of_its_oxygens_on_Si": 0.22, "share_of_its_oxygens_on_Hf": 0.44}}, "Si_O_Si_bridges": 40, "oxygens_on_one_Si": 16, "O_O_bonds": 0}, "structure_from_the_learned_potentials": {"cell_angstrom": [10.5, 10.5, 30.0], "elements": "Si O O O O Si O Si O O O O O O O O Si O O O O Si Si O Si Si Si Si O O O O O O O O O Si O O O Si Si O O O Si O Si Si Si Si O O Si O O O O O O O Si Si O O Si Si O Si O O Hf O O O Hf O O Hf O Hf Hf Hf O O O Hf Hf Hf O O O O O O O O O O O Hf O Hf Hf O O O Hf Hf O Hf O Hf O O O O O Hf Hf O O O O O Hf O O O O Hf Hf O Hf O O O O O O O Hf Hf O O Pa Pa O O O O V O V O O O O O O O Pa Pa Pa O O O O O O Pa", "tags": "1111100110011010000000000111011101111111110010011001101101101011000000012121111111212112121212121221222211211111112122222122211122122111222212221111111111111111111111111111", "positions_angstrom": [[8.804, 10.324, 11.715], [7.839, 1.203, 11.704], [8.18, 2.996, 13.651], [7.614, 5.478, 13.355], [4.09, 0.105, 10.541], [8.188, 0.898, 6.911], [1.486, 5.811, 5.262], [2.577, 0.236, 11.175], [8.066, 6.561, 11.212], [5.612, 6.841, 7.259], [10.018, 4.666, 8.521], [5.203, 8.342, 12.521], [1.785, 5.028, 12.473], [2.063, 1.444, 7.882], [8.825, 9.407, 10.381], [3.98, 1.221, 5.934], [5.26, 0.381, 6.504], [0.76, 6.857, 7.577], [5.217, 0.581, 8.105], [10.128, 4.132, 6.015], [8.543, 2.496, 7.238], [6.962, 6.324, 8.057], [1.515, 7.2, 6.171], [6.756, 0.891, 6.099], [4.861, 9.972, 9.213], [1.708, 6.237, 11.381], [0.315, 1.799, 11.207], [8.269, 2.798, 12.043], [9.312, 0.175, 5.937], [5.474, 5.811, 11.75], [7.358, 3.872, 11.241], [2.592, 6.326, 16.398], [3.102, 7.544, 6.385], [7.267, 0.611, 14.64], [3.306, 3.334, 14.693], [9.859, 3.006, 11.682], [6.264, 9.433, 9.854], [4.683, 2.492, 14.69], [1.667, 10.213, 9.937], [10.492, 1.655, 9.594], [6.525, 5.539, 9.399], [1.798, 9.843, 14.093], [1.259, 4.335, 5.976], [4.125, 8.691, 8.52], [1.55, 5.708, 9.86], [7.865, 5.227, 7.192], [2.407, 1.551, 6.252], [2.163, 2.656, 17.099], [7.553, 6.359, 16.119], [0.943, 5.465, 8.399], [9.067, 4.085, 7.27], [7.738, 9.168, 9.204], [4.744, 1.305, 13.59], [0.387, 9.993, 7.801], [7.31, 4.209, 14.317], [3.964, 6.427, 13.942], [1.448, 0.438, 5.556], [5.816, 3.619, 14.444], [7.506, 2.572, 17.301], [7.754, 7.709, 8.49], [1.933, 1.763, 11.427], [8.077, 10.421, 8.256], [6.878, 5.451, 10.997], [4.462, 6.891, 12.428], [0.643, 8.482, 5.619], [5.111, 9.277, 6.18], [0.287, 9.986, 6.178], [4.492, 8.036, 7.063], [2.027, 2.975, 5.518], [0.948, 0.635, 8.802], [1.867, 4.512, 7.479], [3.115, 7.043, 11.51], [8.427, 9.746, 23.199], [8.709, 8.118, 19.313], [4.546, 9.739, 24.686], [5.978, 2.822, 20.888], [10.164, 0.912, 20.524], [8.212, 9.283, 12.816], [1.898, 0.843, 14.724], [2.204, 2.786, 19.263], [1.008, 4.475, 19.013], [4.818, 8.002, 20.521], [0.592, 0.984, 24.296], [2.063, 9.481, 19.064], [7.312, 0.997, 22.916], [3.438, 6.266, 21.077], [0.72, 2.68, 20.747], [5.843, 0.992, 24.31], [7.521, 6.286, 19.352], [3.184, 6.23, 23.205], [3.434, 9.801, 20.753], [1.737, 9.732, 24.724], [8.704, 6.223, 21.061], [4.546, 6.234, 24.687], [1.384, 9.26, 17.065], [1.738, 6.229, 24.724], [6.24, 1.053, 19.188], [6.991, 6.246, 24.738], [1.741, 2.731, 24.723], [1.302, 0.896, 19.086], [4.596, 4.489, 22.722], [0.594, 7.982, 24.301], [4.592, 0.987, 22.724], [0.593, 4.482, 24.3], [2.198, 6.11, 19.444], [2.848, 8.834, 14.832], [4.549, 2.741, 24.679], [8.757, 4.486, 19.174], [7.435, 2.91, 19.369], [10.126, 7.881, 20.644], [0.672, 3.57, 14.97], [4.829, 1.078, 20.673], [6.29, 4.578, 19.051], [10.128, 4.42, 20.596], [9.839, 0.996, 22.712], [3.399, 2.668, 21.05], [9.843, 7.991, 22.717], [4.596, 7.982, 22.727], [9.796, 9.746, 24.67], [5.843, 4.492, 24.312], [8.429, 6.245, 23.205], [5.966, 6.303, 20.836], [7.314, 7.994, 22.919], [6.992, 2.743, 24.732], [6.989, 9.743, 24.729], [8.686, 9.872, 21.106], [4.9, 4.556, 20.59], [5.947, 6.621, 16.283], [2.065, 0.982, 22.908], [9.797, 6.24, 24.678], [8.709, 2.66, 21.014], [8.427, 2.746, 23.201], [3.182, 9.733, 23.207], [0.769, 6.159, 20.922], [7.393, 9.696, 19.472], [0.292, 6.462, 14.644], [9.841, 4.494, 22.716], [2.07, 7.981, 22.915], [7.314, 4.499, 22.921], [2.066, 4.482, 22.91], [6.526, 10.279, 17.322], [9.8, 2.742, 24.672], [5.845, 7.989, 24.314], [3.182, 2.734, 23.202], [8.406, 6.594, 17.441], [4.881, 1.738, 16.172], [10.458, 8.067, 16.33], [8.31, 0.916, 16.582], [2.385, 9.92, 12.549], [0.378, 7.093, 11.806], [5.954, 9.736, 20.898], [3.507, 4.513, 19.142], [5.002, 0.721, 17.581], [9.013, 9.438, 16.753], [1.292, 2.164, 15.768], [3.946, 9.912, 17.506], [3.448, 7.77, 18.945], [6.228, 8.016, 19.015], [8.284, 7.395, 15.031], [10.419, 1.466, 16.431], [10.267, 0.454, 11.979], [7.786, 4.787, 15.736], [4.188, 7.796, 16.061], [2.114, 5.156, 14.573], [9.134, 7.032, 13.017], [0.72, 9.589, 20.657], [0.331, 9.178, 14.372], [8.822, 0.854, 18.936], [0.877, 7.684, 18.912], [3.96, 1.552, 18.823], [5.542, 9.058, 15.147], [6.052, 10.078, 13.41]]}, "structure_after_r2SCAN": {"cell_angstrom": [10.5, 10.5, 30.0], "elements": "Si O O O O Si O Si O O O O O O O O Si O O O O Si Si O Si Si Si Si O O O O O O O O O Si O O O Si Si O O O Si O Si Si Si Si O O Si O O O O O O O Si Si O O Si Si O Si O O Hf O O O Hf O O Hf O Hf Hf Hf O O O Hf Hf Hf O O O O O O O O O O O Hf O Hf Hf O O O Hf Hf O Hf O Hf O O O O O Hf Hf O O O O O Hf O O O O Hf Hf O Hf O O O O O O O Hf Hf O O Pa Pa O O O O V O V O O O O O O O Pa Pa Pa O O O O O O Pa", "tags": "1111100110011010000000000111011101111111110010011001101101101011000000012121111111212112121212121221222211211111112122222122211122122111222212221111111111111111111111111111", "positions_angstrom": [[8.83, 10.301, 11.674], [7.862, 1.164, 11.654], [8.193, 2.889, 13.638], [7.823, 5.367, 13.302], [4.097, 0.101, 10.528], [8.188, 0.898, 6.911], [1.486, 5.811, 5.262], [2.588, 0.21, 11.155], [8.088, 6.544, 11.204], [5.612, 6.841, 7.259], [10.018, 4.666, 8.521], [5.272, 8.245, 12.533], [1.84, 5.035, 12.446], [2.063, 1.444, 7.882], [8.868, 9.389, 10.342], [3.98, 1.221, 5.934], [5.26, 0.381, 6.504], [0.76, 6.857, 7.577], [5.217, 0.581, 8.105], [10.128, 4.132, 6.015], [8.543, 2.496, 7.238], [6.962, 6.324, 8.057], [1.515, 7.2, 6.171], [6.756, 0.891, 6.099], [4.861, 9.972, 9.213], [1.763, 6.237, 11.348], [0.338, 1.771, 11.216], [8.291, 2.749, 12.019], [9.312, 0.175, 5.937], [5.531, 5.724, 11.804], [7.387, 3.824, 11.208], [2.412, 6.456, 16.335], [3.102, 7.544, 6.385], [7.31, 0.503, 14.598], [3.33, 3.291, 14.601], [9.883, 2.978, 11.689], [6.272, 9.431, 9.848], [4.729, 2.485, 14.557], [1.673, 10.201, 9.92], [10.495, 1.645, 9.606], [6.531, 5.535, 9.402], [1.879, 9.741, 14.046], [1.259, 4.335, 5.976], [4.125, 8.691, 8.52], [1.585, 5.69, 9.844], [7.865, 5.227, 7.192], [2.407, 1.551, 6.252], [2.182, 2.676, 16.947], [7.542, 6.343, 16.02], [0.943, 5.465, 8.399], [9.067, 4.085, 7.27], [7.743, 9.165, 9.196], [4.826, 1.277, 13.481], [0.387, 9.993, 7.801], [7.367, 4.149, 14.265], [3.943, 6.353, 13.926], [1.448, 0.438, 5.556], [5.836, 3.64, 14.3], [7.488, 2.448, 17.173], [7.754, 7.709, 8.49], [1.953, 1.73, 11.437], [8.077, 10.421, 8.256], [6.915, 5.412, 10.988], [4.497, 6.814, 12.435], [0.643, 8.482, 5.619], [5.111, 9.277, 6.18], [0.287, 9.986, 6.178], [4.492, 8.036, 7.063], [2.027, 2.975, 5.518], [0.948, 0.635, 8.802], [1.867, 4.512, 7.479], [3.192, 7.006, 11.462], [8.381, 9.736, 23.032], [8.632, 8.081, 19.199], [4.5, 9.729, 24.518], [5.947, 2.821, 20.727], [10.139, 0.904, 20.381], [8.248, 9.246, 12.762], [1.928, 0.768, 14.629], [2.184, 2.786, 19.098], [0.97, 4.463, 18.825], [4.783, 7.982, 20.358], [0.546, 0.974, 24.128], [2.039, 9.498, 18.932], [7.266, 0.987, 22.748], [3.398, 6.275, 20.881], [0.698, 2.678, 20.573], [5.797, 0.982, 24.142], [7.484, 6.26, 19.204], [3.138, 6.22, 23.037], [3.404, 9.789, 20.555], [1.691, 9.722, 24.556], [8.672, 6.191, 20.897], [4.5, 6.224, 24.519], [1.536, 9.228, 16.917], [1.692, 6.219, 24.556], [6.242, 1.039, 19.071], [6.945, 6.236, 24.57], [1.695, 2.721, 24.555], [1.314, 0.888, 18.934], [4.55, 4.479, 22.554], [0.548, 7.972, 24.133], [4.546, 0.977, 22.556], [0.547, 4.472, 24.132], [2.158, 6.092, 19.242], [3.026, 8.835, 14.765], [4.503, 2.731, 24.511], [8.721, 4.48, 19.004], [7.397, 2.91, 19.204], [10.07, 7.864, 20.496], [0.733, 3.53, 14.772], [4.801, 1.078, 20.523], [6.245, 4.562, 18.881], [10.094, 4.408, 20.429], [9.793, 0.986, 22.545], [3.369, 2.664, 20.873], [9.797, 7.981, 22.549], [4.55, 7.972, 22.56], [9.75, 9.736, 24.503], [5.797, 4.482, 24.144], [8.383, 6.235, 23.037], [5.942, 6.293, 20.674], [7.268, 7.984, 22.752], [6.946, 2.733, 24.564], [6.943, 9.733, 24.561], [8.664, 9.866, 20.948], [4.859, 4.545, 20.427], [5.941, 6.6, 16.239], [2.019, 0.972, 22.74], [9.752, 6.23, 24.51], [8.688, 2.638, 20.83], [8.381, 2.736, 23.033], [3.136, 9.723, 23.039], [0.738, 6.161, 20.722], [7.35, 9.665, 19.336], [0.271, 6.342, 14.574], [9.795, 4.484, 22.548], [2.024, 7.971, 22.747], [7.268, 4.489, 22.753], [2.02, 4.472, 22.742], [6.631, 10.243, 17.242], [9.754, 2.732, 24.505], [5.799, 7.979, 24.146], [3.136, 2.724, 23.034], [8.454, 6.595, 17.305], [4.944, 1.724, 16.033], [10.623, 7.91, 16.34], [8.416, 0.817, 16.497], [2.404, 9.834, 12.488], [0.448, 7.106, 11.781], [5.914, 9.707, 20.746], [3.476, 4.518, 18.96], [5.102, 0.755, 17.466], [9.245, 9.375, 16.637], [1.35, 2.146, 15.601], [4.058, 9.919, 17.421], [3.424, 7.751, 18.719], [6.159, 7.997, 18.83], [8.26, 7.351, 14.906], [10.433, 1.532, 16.257], [10.289, 0.419, 11.98], [7.748, 4.751, 15.701], [4.193, 7.865, 16.218], [2.141, 5.134, 14.525], [9.186, 7.04, 12.975], [0.684, 9.559, 20.475], [0.455, 8.99, 14.32], [8.843, 0.784, 18.779], [0.793, 7.666, 18.682], [4.0, 1.597, 18.64], [5.582, 8.97, 15.163], [6.07, 9.986, 13.437]]}, "run_times": ["melt and quench of 2 cells with the learned potential PET-MAD, 64 runs (172 atoms): 1,989 to 6,439 s each on 4 vCPUs (AMD EPYC, Intel Xeon).", "r²SCAN relaxation, 128 runs (172 atoms): 423 to 2,079 s each on 16 vCPUs (AMD EPYC, Intel Xeon).", "HSE06 single point, 4 runs (172 atoms): 623 to 1,666 s each on 16 vCPUs (AMD EPYC, Intel Xeon)."]}